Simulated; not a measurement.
{"formula": "Ca3MoO6", "space_group": "C2/m", "property": "orbital make-up of the electronic states", "method": {"name": "r²SCAN, with Löwdin's projections of the states", "program": "our DFT code", "known_error": "In our tests on 61 crystals, our DFT code and VASP agreed within 0.05 eV on a centre and 1 point on a share nine times in ten, but another choice of orbitals often changes a share by 10 to 60% of itself, and typically moves a centre by 0.1 eV, or by 0.3 for an early metal's d and 0.7 for a metal's p."}, "notes": ["Our DFT code projects the states on free atoms' orbitals, made orthogonal by Löwdin's method, and our own script averages over energy, so counts and shares are approximate.", "A shell's centre is the mean energy of the middle 80% of its filled states, over all its element's atoms, and its marks are the means around their 10% and 90% points. Its count includes its share of the bonds, so a formally empty shell has one too.", "What a shell has below the lowest energy that is counted, as in the 2s bands of N, O and F, is left out, so its count can be short.", "Energies are from the valence-band top, and states are counted down to −12 eV. A shell may have gaps between its marks, so its centre is a mean and needn't be a level. Weight in a distant band can pull a mark far out, and the centre too.", "The shares of the highest filled and the lowest empty state are means over any states that are degenerate with them. Those within 0.3 eV can differ, since a flatter band nearby can outweigh that state.", "The rest of the states lies in shells that aren't named, such as most elements' outer s, or in no orbital, as between the atoms. Most metals' empty p shells aren't projected on, so their neighbours' counts and shares take in part of that weight.", "The empty d shell of Ca is projected on for the shares, and not for the counts.", "The d shell of Ca is wide enough to take in part of the neighbours' states, so its weight in the filled states can be too high.", "The remaining notes are on the crystal's structure and ground state.", "The gap in r²SCAN is typically 20 to 30% too narrow, by our tests."], "caution": "The crystal's structure or ground state is in some doubt; see the notes after the results.", "values": {"filled_shells": {"Mo 4d": {"electrons_per_atom": 3.3, "centre_eV": -3.97, "lower_mark_eV": -4.4, "upper_mark_eV": -3.3}, "O 2p": {"electrons_per_atom": 5.1, "centre_eV": -1.73, "lower_mark_eV": -4.0, "upper_mark_eV": -0.3}}, "shares_within_0.3_eV_of_the_valence_band_top_percent": {"O 2p": 95, "Ca 3d": 3, "the rest": 1}, "shares_within_0.3_eV_of_the_conduction_band_bottom_percent": {"Mo 4d": 62, "O 2p": 22, "Ca 3d": 11, "the rest": 5}, "shares_of_the_highest_filled_state_percent": {"O 2p": 96, "Ca 3d": 3, "the rest": 1}, "shares_of_the_lowest_empty_state_percent": {"Mo 4d": 65, "O 2p": 15, "Ca 3d": 14, "the rest": 6}}, "structure": {"cell": {"a": 9.689, "b": 5.7, "c": 5.658, "beta": 123.59}, "sites": [["Ca", "2a", 0, 0, 0], ["Ca", "4i", 0.2466, 0, 0.7164], ["Mo", "2d", 0, 0.5, 0.5], ["O", "4i", 0.2816, 0, 0.1576], ["O", "8j", 0.0704, 0.2651, 0.3455]], "relaxed_in": "r²SCAN", "starting_structure": "a calculated one from the Alexandria database"}, "ground_state": {"method": "r²SCAN", "program": "our DFT code", "energy_above_hull_meV_per_atom": 44, "magnetic_order": "none"}, "notes_on_the_results": {"notes": ["The remaining notes are on the crystal's structure and ground state.", "The crystal lies 44 meV per atom above another structure of this formula, one from Alexandria in space group R-3."]}, "run_times": {"this_property": ["Our DFT code, r²SCAN single point with density of states, 2 runs (10 atoms, 6×6×6 k-mesh, 12×12×12 k-mesh for the density of states): 20 to 25 s each on 16 vCPUs (AMD EPYC).", "Of these, the runs added for the analysis of the shells (methods run: r²SCAN) used 6.7 vCPU-minutes.", "Of these, the runs added for the analysis of the band edges (methods run: r²SCAN) used 5.3 vCPU-minutes.", "A calculation may also rest on runs that weren't added for it."]}}